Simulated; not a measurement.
{"formula": "Ba6IrGa", "space_group": "Pm", "property": "electric field gradients and quadrupole couplings", "method": {"name": "r²SCAN", "program": "dft", "known_error": "These runs use the DFT code's usual PAW data, as the ground state did."}, "notes": ["The gradients are for atoms at rest. Vzz is the tensor's principal value of largest size. A coupling is the size of eQVzz/h, for the isotope's tabulated quadrupole moment Q (Stone, IAEA, INDC(NDS)-0833, 2021). A site's number counts its element's sites in the structure's order.", "Spin–orbit coupling is left out, which can move the gradients at and beside Ir. In our tests it moved some heavy elements' by next to nothing, and Bi's in Bi₂Se₃ by over half.", "The gradients are those of the magnetic state, whose order, uneven filling of the orbitals or slight distortion can give a site a gradient or an asymmetry that the structure's symmetry forbids. Where it makes a site's atoms differ, the largest is given. An NQR line leaves out the hyperfine field of that order, which would split it.", "The remaining notes are on the crystal's structure and ground state.", "r²SCAN can give a metal moments that are too large, or that the real one lacks, and can choose the wrong order."], "caution": "Some of these results are doubtful; see the notes after them.", "values": {"sites": {"Ba1": {"Vzz_1e21_V_per_m2": 8.25, "asymmetry": 0.15, "isotope": "137Ba", "quadrupole_coupling_size_MHz": 47.1, "highest_NQR_line_MHz": 23.6}, "Ba2": {"Vzz_1e21_V_per_m2": 3.14, "asymmetry": 0.29, "isotope": "137Ba", "quadrupole_coupling_size_MHz": 17.9, "highest_NQR_line_MHz": 9.09}, "Ba3": {"Vzz_1e21_V_per_m2": 5.02, "asymmetry": 0.97, "isotope": "137Ba", "quadrupole_coupling_size_MHz": 28.7, "highest_NQR_line_MHz": 16.4}, "Ba4": {"Vzz_1e21_V_per_m2": -9.25, "asymmetry": 0.7, "isotope": "137Ba", "quadrupole_coupling_size_MHz": 52.8, "highest_NQR_line_MHz": 28.5}, "Ba5": {"Vzz_1e21_V_per_m2": 7.63, "asymmetry": 0.91, "isotope": "137Ba", "quadrupole_coupling_size_MHz": 43.6, "highest_NQR_line_MHz": 24.6}, "Ba6": {"Vzz_1e21_V_per_m2": 1.33, "asymmetry": 0.54, "isotope": "137Ba", "quadrupole_coupling_size_MHz": 7.61, "highest_NQR_line_MHz": 3.99}, "Ir": {"Vzz_1e21_V_per_m2": 31.7, "asymmetry": 0.34, "Vzz_axis": "at 87° to its shortest bond (to Ga)", "isotope": "191Ir", "quadrupole_coupling_size_MHz": 625, "highest_NQR_line_MHz": 318}, "Ga": {"Vzz_1e21_V_per_m2": 8.49, "asymmetry": 0.83, "isotope": "69Ga", "quadrupole_coupling_size_MHz": 35.1, "highest_NQR_line_MHz": 19.5}}}, "structure": {"cell": {"a": 9.154, "b": 4.408, "c": 9.861, "beta": 96.87}, "sites": [["Ba", "1a", 0, 0, 0], ["Ba", "1a", 0.0178, 0, 0.3862], ["Ba", "1a", 0.4419, 0, 0.3982], ["Ba", "1b", 0.2924, 0.5, 0.8118], ["Ba", "1b", 0.5965, 0.5, 0.1022], ["Ba", "1b", 0.7641, 0.5, 0.6636], ["Ir", "1a", 0.3156, 0, 0.1], ["Ga", "1b", 0.2316, 0.5, 0.1818]], "relaxed_in": "r²SCAN", "starting_structure": "a calculated one from the Alexandria database"}, "ground_state": {"method": "r²SCAN", "program": "dft", "energy_above_hull_meV_per_atom": 77, "magnetic_order": "antiferromagnetic"}, "notes_on_the_results": {"notes": ["By Löwdin's projections in the DFT code, Ir's d orbitals hold 8.21 electrons, and dxy + dx²−y² − (dxz + dyz)/2 − dz² is −0.05, with z along the axis of Vzz. These counts move charge from anions to cations, so they compare only between sites with like neighbours, and to about 0.03 electron. A positive imbalance makes Vzz more positive, but uneven p orbitals, which aren't counted, often outweigh it.", "The gradient at Ir is less sure than the known error says.", "At Ba1, Ba2, Ba3, Ba4, Ba5, Ba6 and Ga, a coarser mesh of k-points may change the gradient by up to a quarter, or by 0.04 × 10²¹ V/m² where it is small.", "Where the asymmetry is near 1, Vzz's sign and axis say little.", "The remaining notes are on the crystal's structure and ground state.", "The crystal's relaxation began in space group Amm2 with 8 atoms in the primitive cell, and didn't keep that symmetry."]}, "run_times": {"this_property": ["r²SCAN single point with electric field gradients (16 atoms, 240 k-points, spin-polarised): 22 min on 16 vCPUs (Intel Xeon).", "r²SCAN single point with electric field gradients on a coarser k-mesh as a check (16 atoms, 120 k-points, spin-polarised): 11 min on 16 vCPUs (Intel Xeon).", "r²SCAN single point, 2 runs (16 atoms, 120 k-points, spin-polarised): 12 to 65 min each on 16 vCPUs.", "Together these used 29 vCPU-hours."]}}